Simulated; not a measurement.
{"formula": "BaAg2Si2", "space_group": "P4/nmm", "property": "relaxed structure and formation energy", "method": {"name": "r²SCAN", "program": "dft", "known_error": "On alloys and other crystals with few anions or none in our tests, it missed measured formation enthalpies by 0.05 eV per atom and volumes by 1.5% on average. Its competing phases and elements may have used any of our builds. Put on one zero, their energies agreed within 0.13 meV per atom in nine of ten, but about one magnetic run in fifty ended in another state."}, "notes": ["A learned potential took the relaxation's first steps, and DFT finished it. No distortion of lower symmetry was looked for, except any that an order of spins or orbitals brings, so the crystal may be unstable against one.", "The hull is built from a list of measured and predicted phases of these elements, in the same method. Most of those were relaxed by a learned potential and then loosely by DFT, which in a few left the potential's cell as it was.", "In our tests the cohesive energies of 22 transition metals missed by 0.4 eV per atom on average, and a compound carries its elements' errors in proportion.", "The states at the Fermi level are averaged over about 0.1 eV.", "A label such as Ag1 counts that element's sites, in the structure's order.", "The formation energy is relative to bcc Ba, fcc Ag and diamond Si."], "values": {"formation_energy_eV_per_atom": -0.157, "energy_above_hull_meV_per_atom": 154, "cohesive_energy_eV_per_atom": 3.58, "band_gap_eV": 0.0, "states_at_fermi_level_per_eV_per_atom": 0.43, "unenhanced_sommerfeld_coefficient_mJ_per_K2_per_mol_of_atoms": 1.01, "density_g_per_cm3": 6.19, "volume_Å3_per_atom": 21.95, "magnetic_order": "none", "dimensions_of_bonding": 3, "is_polar": false, "nearest_neighbours_Å": {"Ag–Si": 2.63, "Ba–Ag": 3.46}, "neighbours": {"Ba": "8 Ag (4 at 3.46 and 4 at 3.52 Å) and 8 Si (4 at 3.46 and 4 at 3.51 Å) [1 more Si at 4.06 Å]", "Ag1": "4 Si at 2.63 Å, 4 Ag at 3.19 Å and 4 Ba at 3.52 Å", "Ag2": "5 Si (4 at 2.63 and 1 at 2.69 Å) and 4 Ba at 3.46 Å", "Si1": "4 Ag at 2.63 Å, 4 Si at 3.19 Å and 4 Ba at 3.51 Å", "Si2": "5 Ag (4 at 2.63 and 1 at 2.69 Å) and 4 Ba at 3.46 Å [1 more Ba at 4.06 Å]"}, "lowest_mixture_of_other_formulas": [{"formula": "Ba2AgSi3", "space_group": "Fddd", "share_of_atoms": 0.6, "formation_energy_eV_per_atom": -0.518, "structure_is_from": "the Materials Project"}, {"formula": "Ag", "share_of_atoms": 0.3}, {"formula": "Si", "share_of_atoms": 0.1}], "energy_above_that_mixture_meV_per_atom": 154}, "structure": {"origin_choice": 2, "cell": {"a": 4.512, "c": 10.784}, "sites": [["Ba", "2c", 0.25, 0.25, 0.2509], ["Ag", "2a", 0.75, 0.25, 0], ["Ag", "2c", 0.25, 0.25, 0.6247], ["Si", "2b", 0.75, 0.25, 0.5], ["Si", "2c", 0.25, 0.25, 0.8741]], "relaxed_in": "r²SCAN", "before_relaxation": {"source": "a guess, made by putting other elements into a structure that a learned potential had relaxed, and scaling its cell", "space_group": "P4/nmm", "origin_choice": 2, "cell": {"a": 4.527, "c": 10.546}, "sites": [["Ba", "2c", 0.25, 0.25, 0.2405], ["Ag", "2a", 0.75, 0.25, 0], ["Ag", "2c", 0.25, 0.25, 0.6339], ["Si", "2b", 0.75, 0.25, 0.5], ["Si", "2c", 0.25, 0.25, 0.877]]}}, "notes_on_the_results": {"notes": ["Another structure of this formula, one built by analogy with a form of BaAg₂Ge₂, in space group I4/mmm, lies 112 meV per atom below the crystal. That structure has a formation energy of −0.269 eV per atom and 21.8 Å³ per atom, and is listed with 5 atoms in its primitive cell. On its own mesh of k-points, that structure's gap is zero in r²SCAN.", "No lower state came from starting with parallel or opposed spins."]}, "run_times": {"relaxation_and_ground_state": ["The learned potential PET-MAD, first guess at the structure, which DFT may not use (10 atoms): 11 s on 4 vCPUs (AMD EPYC).", "r²SCAN single point, 9 runs: from 11 s (10 atoms, 144 k-points, light settings) to 65 s (10 atoms, 144 k-points, spin-polarised, light settings) on 4 vCPUs (Intel Xeon), summing to 3.6 min.", "r²SCAN single point, 2 runs (20 atoms, 72 k-points, spin-polarised, light settings): 22 to 23 s each on 16 vCPUs (Intel Xeon).", "r²SCAN relaxation (10 atoms, 192 k-points, 5 steps): 7 s on 16 vCPUs (AMD EPYC).", "r²SCAN single point with band energies (10 atoms, 196 k-points, bands at 121 k-points): 5 s on 16 vCPUs (AMD EPYC).", "Together these used 30 vCPU-minutes."]}}